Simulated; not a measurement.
{"formula": "Rb2Ca2SbP", "space_group": "P4mm", "property": "refractive index and optical absorption", "method": {"name": "r²SCAN+rVV10 by independent particles, moved to HSE06's gap, without excitons, local fields, phonons or spin–orbit coupling", "program": "dft", "known_error": "In our tests on 54 crystals with direct gaps over 1.2 eV, it missed the refractive index measured below the gap by 3% on average, while Abbe numbers were about a quarter too high, and absorption near the edge was often only half the measured."}, "notes": ["If p, d or f levels of Sb form a band edge, spin–orbit coupling mixes them, which can shrink the spread between polarisations.", "The onsets share the error of HSE06's gap. In our tests on 150 semiconductors to which it gave 1 to 4 eV, HSE06 missed the measured gap by 0.3 eV on average, and was up to about 1 eV too narrow in ionic ones.", "The remaining notes are on the crystal's structure and ground state.", "The gap in r²SCAN+rVV10 is typically 20 to 30% too narrow, by our tests.", "With spin–orbit coupling a gap in r²SCAN+rVV10 is usually too narrow, so it needn't be nearer the real one than the gap without."], "caution": "Some of these results are doubtful; see the notes after them.", "values": {"refractive_index_at_long_wavelengths": 2.39, "electronic_permittivity": 5.72, "refractive_index_at_589_nm": 2.78, "refractive_index_at_589_nm_by_polarisation": {"across c": 2.76, "along c": 2.8}, "birefringence_at_long_wavelengths": 0.003, "birefringence_at_589_nm": 0.034, "abbe_number": null, "onset_of_direct_absorption_at_1_per_μm_eV": 2.34, "onset_above_band_gap_eV": 0.14, "onset_of_direct_absorption_at_10_per_μm_eV": 2.73, "direct_absorption_at_589_nm_per_μm": 0, "efficiency_of_an_ideal_solar_cell_0.5_μm_thick_by_direct_absorption_percent": 15.4}, "structure": {"cell": {"a": 5.176, "c": 8.119}, "sites": [["Rb", "1a", 0, 0, 0], ["Rb", "1b", 0.5, 0.5, 0.2595], ["Ca", "2c", 0.5, 0, 0.6512], ["Sb", "1a", 0, 0, 0.4366], ["P", "1b", 0.5, 0.5, 0.8152]], "relaxed_in": "r²SCAN+rVV10", "starting_structure": "a calculated one from the Open Quantum Materials Database"}, "ground_state": {"method": "r²SCAN+rVV10", "program": "dft", "energy_above_hull_meV_per_atom": 18, "magnetic_order": "none"}, "notes_on_the_results": {"notes": ["Every transition is moved up by 0.21 eV, which makes the least direct gap 2.22 eV, as in HSE06. That is also its band gap, to within 0.02 eV.", "The transition across r²SCAN+rVV10's least direct gap, at Γ, is allowed: its Kane energy 2|p|²/m is 1.85 eV, as a mean over polarisations (2.8 across c and 0.00 along c). That is summed over the 2 transitions within about 0.03 eV of the lowest.", "Some polarisation reaches 1 per μm at 2.27 eV, and at 2.43 eV all of them do, a spread of 0.15 eV. By axis, it is first reached at 2.27 eV across c and 2.43 eV along c.", "Up to 9 eV, the mean ε₂, smoothed by 0.1 eV, has peaks of 11 at 3.6 eV, 9.3 at 4.5 eV, 2.6 at 7.1 eV and 2.2 at 8.5 eV.", "The mean index rises by 0.4865 from 656 to 486 nm, for an Abbe number of 3.7, which doesn't count, since the crystal absorbs at or near those wavelengths.", "Sunlight (AM1.5G) offers 10.6 mA/cm² above the band gap of 2.20 eV, of which a film 500 nm thick on a mirror, with no reflection at its front, absorbs 8.8. With only the radiative loss of a perfect absorber with that gap, a film's efficiency would be 15.4%.", "Spin–orbit coupling, which is left out, narrows the least direct gap by 0.16 eV, and may move the onsets by as much. The absorption at 589 nm could then be much stronger."]}, "run_times": {"this_property": ["HSE06 single point with band energies (6 atoms, 75 k-points, bands at 5 k-points): 15 s on 16 vCPUs (Intel Xeon).", "r²SCAN+rVV10 single point with independent-particle optics (6 atoms, 72 k-points, 77 bands, k·p interpolation between the k-points): 54 s on 4 vCPUs (Intel Xeon).", "r²SCAN+rVV10 single point with independent-particle optics (6 atoms, 72 k-points, 1 k-point for the optics, 23 empty bands): 30 s on 4 vCPUs (Intel Xeon).", "Together these used 9.6 vCPU-minutes."]}}